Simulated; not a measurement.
{"formula": "Tl3Co(NO2)6", "space_group": "Fm-3", "property": "large polarons", "method": {"name": "r²SCAN+U (U = 2.3 eV on Co), by Fröhlich's model and Feynman's solution of it, from the band masses, the Born charges and the vibrations at Γ", "program": "dft", "known_error": "In our tests on six simple semiconductors and halides, the electrons' coupling lay within 20% of the value that follows from measurements in five (listed by Devreese, arXiv:cond-mat/0004497) and was half of it in CuCl (whose measured phonon we took from memory), and holes, edges of d or f bands and compounds of Pb, Bi or Po weren't tested."}, "notes": ["Spin–orbit coupling is left out. Where an edge is made of the levels of Tl, other than s levels, it can change that carrier's mass severalfold, and the other values change with the mass.", "Masses are in electron masses, at the polar phonons' energy from each band edge, and α is the Fröhlich coupling. The model leaves out short-range forces, which can trap a carrier whatever its α.", "The remaining notes are on the crystal's structure and ground state.", "In a compound of low-spin Fe, Co or Ni without moments, the gap in r²SCAN+U can be too wide as well as too narrow.", "With spin–orbit coupling a gap in r²SCAN+U is usually too narrow, so it needn't be nearer the real one than the gap without."], "caution": "Some of these results are doubtful; see the notes after them.", "values": {"electron_frohlich_coupling": null, "electron_polaron_binding_meV": null, "electron_polaron_mass_m_e": null, "hole_frohlich_coupling": null, "hole_polaron_binding_meV": null, "hole_polaron_mass_m_e": null, "mean_longitudinal_polar_phonon_meV": null}, "structure": {"cell": {"a": 10.713}, "sites": [["Tl", "4a", 0, 0, 0], ["Tl", "8c", 0.25, 0.25, 0.25], ["Co", "4b", 0.5, 0.5, 0.5], ["N", "24e", 0.3184, 0, 0], ["O", "48h", 0, 0.0999, 0.2607]], "relaxed_in": "r²SCAN+U (U = 2.3 eV on Co)", "starting_structure": "a calculated one from the Materials Cloud three-dimensional crystals database, as copied in the data set Massive Atomic Diversity"}, "ground_state": {"method": "r²SCAN+U", "program": "dft", "energy_above_hull_meV_per_atom": 97, "magnetic_order": "none"}, "notes_on_the_results": {"notes": ["A polar vibration is so soft that the coupling depends on small errors in the forces. The lowest polar one lies at 34 cm⁻¹, and its kinetic energy is 76% Tl and 14% O. Adding (2.5 meV)² to the square of each vibration's energy changes the coupling by more than our limit of 8%.", "ε∞ is 3.91 and ε₀ is 15.4, and 1/ε∞ − 1/ε₀, as a mean over directions, is 0.191. The longitudinal polar modes that screen most lie between 6 and 53 meV. One mean stands for them only roughly. Of all this, only ε∞ counts as a value.", "Electrons, at Γ: the conductivity mass is 2.4, and α uses ⟨√m⟩² = 2.3, over 3 bands. Summed over the polar modes, α is 9.54, and with a mean phonon of 16 meV the length √(ħ/2mω) is 10.2 Å. The polaron is bound by 199 meV, and its mass is 270. The bands' mixing, which is left out, would make the polaron heavier. By direction and band, the masses run from about 0.77 to 8.7 or more, so one mass stands for them only roughly. The polaron's binding and mass are unsure, since so strongly coupled a carrier may well trap itself and hop, which a large polaron's model doesn't describe. None of these numbers for the electrons counts as a value, since they rest on that soft vibration.", "Holes, at L: the conductivity mass is 0.82, and α uses ⟨√m⟩² = 0.86. Summed over the polar modes, α is 5.81, and with a mean phonon of 16 meV the length √(ħ/2mω) is 16.8 Å. The polaron is bound by 102 meV, and its mass is 6.2. The polaron's binding and mass are unsure, since so strongly coupled a carrier may well trap itself and hop, which a large polaron's model doesn't describe. None of these numbers for the holes counts as a value, since they rest on that soft vibration."]}, "run_times": {"this_property": ["r²SCAN+U DFPT Γ-point phonons, permittivity and Born charges with their ground state (22 atoms, 4×4×4 k-mesh, further k-points of its own for the field's response): 1.9 min on 16 vCPUs (Intel Xeon).", "r²SCAN+U single point with band energies, 2 runs (22 atoms, 5×5×5 k-mesh): 14 s (bands at 56 k-points) and 23 s (bands at 70 k-points) on 16 vCPUs (Intel Xeon).", "Together these used 40 vCPU-minutes."]}}